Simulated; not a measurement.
{"formula": "Mo2Se3S", "space_group": "P-6m2", "property": "lattice thermal conductivity", "of": {"temperature_K": 600}, "method": {"name": "the phonons' Boltzmann equation with three-phonon, four-phonon and isotope scattering, and wave-like tunnelling between branches, on forces from r²SCAN+rVV10", "program": "The DFT code, phono3py 4.13 and FourPhonon 1.3, with our own scripts for the force constants", "known_error": "In our test of r²SCAN+rVV10 near 300 K on 14 crystals of layers or chains, and none of molecules, it was typically a factor of 1.4 from the measured value, and mostly too high."}, "notes": ["Se and S are ordered here on sites with like surroundings, over which a real sample may mix them at random. The conductivity is the ordered model's. Scattering by disorder is left out, so the disordered alloy's may be several times lower, above all where it mixes unlike masses.", "The conductivity is a mean over directions, for the perfect lattice as it is at 0 K, whether or not that survives to this temperature.", "The force constants were fitted to the forces in 90 randomly displaced supercells, with Born charges found by perturbation theory with r²SCAN.", "Across weak bonds the value is the least sure: in three layered crystals, other random supercells moved it by 11 to 24%, and the ratio of the best direction to the worst by up to 37%.", "The strongest bonds set the cubic forces' share, which says little of a loosely held atom.", "The carriers' medians are weighted by the heat that each mode carries, and that of the free path needn't be the product of the other two. These medians follow whichever modes still carry the heat, so more scattering can raise them.", "The carriers' speed along a direction is only its part that way, and the figures that name no direction are of the mean.", "Branches are counted from the lowest at each wavevector.", "The phonons' mesh has 675 wavevectors, and a listed mode's share of the heat is that of all its equivalent wavevectors together. The modes nearest Γ also stand for the longer waves that the mesh misses, so their shares, and those of the lowest frequencies, depend on the mesh.", "The grains' walls are taken to scatter every phonon.", "Wavevectors q are in the reciprocal axes of the conventional cell."], "caution": "Some of these results are doubtful; see the notes after them.", "values": {"conductivity_W_per_m_K": 20, "conductivity_by_axis_W_per_m_K": {"a": 30, "b": 30, "c": 0.79}, "isotopically_pure_conductivity_W_per_m_K": 21, "conductivity_in_100_nm_grains_W_per_m_K": 11, "lattice_thermal_diffusivity_mm2_per_s": 9.9, "isochoric_heat_capacity_MJ_per_m3_K": 2.02, "heat_carriers": {"median_free_path_nm": 65, "median_speed_km_per_s": 3.1, "median_lifetime_ps": 17, "percent_of_heat_capacity_that_carries_half_the_heat": 3.6}, "heat_carriers_along_the_best_direction": {"median_speed_km_per_s": 2.7, "median_lifetime_ps": 16, "percent_of_heat_capacity_that_carries_half_the_heat": 2.1}, "heat_carriers_along_the_worst_direction": {"median_speed_km_per_s": 1.5, "median_lifetime_ps": 89, "percent_of_heat_capacity_that_carries_half_the_heat": 0.03}, "frequency_below_which_heat_is_carried_cm-1": {"50%": 80, "90%": 139}, "percent_of_heat_by_frequency_cm-1": {"0 to 40": 13, "40 to 60": 26, "60 to 80": 12, "80 to 100": 15, "100 to 120": 13, "120 to 140": 12, "140 to 160": 5, "over 160": 5}, "percent_of_heat_by_branch": {"1": 9, "2": 8, "3": 7, "4": 8, "5": 6, "6": 5, "7 to 36": 57}, "modes_that_carry_the_most_heat": [{"branch": 8, "at": "q = (1/15, 0, 1/3)", "equivalent_wavevectors": 12, "frequency_cm-1": 42, "speed_km_per_s": 4.7, "lifetime_ps": 78, "percent_of_heat": 5.0}, {"branch": 8, "at": "q = (1/15, 0, 0)", "equivalent_wavevectors": 6, "frequency_cm-1": 42, "speed_km_per_s": 5.2, "lifetime_ps": 89, "percent_of_heat": 4.0}, {"branch": 3, "at": "q = (1/15, 0, 1/3)", "equivalent_wavevectors": 12, "frequency_cm-1": 27, "speed_km_per_s": 3.1, "lifetime_ps": 74, "percent_of_heat": 2.0}, {"branch": 10, "at": "q = (1/15, 0, 1/3)", "equivalent_wavevectors": 12, "frequency_cm-1": 45, "speed_km_per_s": 3.7, "lifetime_ps": 45, "percent_of_heat": 1.4}, {"branch": 2, "at": "q = (1/15, 0, 0)", "equivalent_wavevectors": 6, "frequency_cm-1": 26, "speed_km_per_s": 3.2, "lifetime_ps": 83, "percent_of_heat": 1.4}, {"branch": 9, "at": "q = (1/15, 0, 1/3)", "equivalent_wavevectors": 12, "frequency_cm-1": 44, "speed_km_per_s": 3.4, "lifetime_ps": 46, "percent_of_heat": 1.3}, {"branch": 12, "at": "q = (2/15, 0, 1/3)", "equivalent_wavevectors": 12, "frequency_cm-1": 99, "speed_km_per_s": 5.5, "lifetime_ps": 22, "percent_of_heat": 1.3}, {"branch": 4, "at": "q = (1/15, 0, 1/3)", "equivalent_wavevectors": 12, "frequency_cm-1": 30, "speed_km_per_s": 3.0, "lifetime_ps": 64, "percent_of_heat": 1.1}], "heat_capacity_weighted_anharmonic_linewidth_percent_of_frequency": 0.6, "cubic_forces_at_classical_thermal_displacements_percent_of_harmonic": 17, "four_phonon_percent_of_heat_carrying_phonons_scattering": 4, "tunnelling_percent_of_conductivity": 0}, "structure": {"cell": {"a": 3.27, "c": 25.868}, "sites": [["Mo", "1a", 0, 0, 0], ["Mo", "1b", 0, 0, 0.5], ["Mo", "2h", "1/3", "2/3", 0.2456], ["Se", "2g", 0, 0, 0.1811], ["Se", "2g", 0, 0, 0.3102], ["Se", "2h", "1/3", "2/3", 0.4355], ["S", "2h", "1/3", "2/3", 0.059]], "relaxed_in": "r²SCAN+rVV10", "starting_structure": "a calculated one from the Alexandria database"}, "ground_state": {"method": "r²SCAN+rVV10", "program": "dft", "energy_above_hull_meV_per_atom": 9, "magnetic_order": "none"}, "notes_on_the_results": {"notes": ["The conductivity would be 5% higher without four-phonon scattering, and 15% lower in the relaxation-time approximation.", "Our own correction for the longest sound waves, which phono3py's mesh samples poorly, gives 7% of the conductivity.", "In its harmonic spectrum, by frozen waves, a mode at Γ or on the zone's boundary is too soft, beside the calculation's noise, to be sure of its frequency or that it's real.", "The remaining notes are on the crystal's structure and ground state.", "The crystal's relaxation began in space group P3m1 with 12 atoms in the primitive cell, and ended within 0.03 Å of the higher symmetry of space group P-6m2.", "In r²SCAN+rVV10, a gap as narrow as this crystal's is often half the real one, or less."]}, "run_times": {"this_property": ["Drawing of randomly displaced supercells: 1 s on 4 vCPUs (AMD EPYC).", "r²SCAN+rVV10 single point, 94 runs: from 13 s (48 atoms, 16 k-points) to 1.8 min (60 atoms, 48 k-points) on 16 vCPUs (AMD EPYC), summing to 53 min.", "r²SCAN DFPT permittivity and Born charges with their ground state (12 atoms, 288 k-points, 288-point k-mesh for the density and further k-points of its own for the field's response): 52 s on 16 vCPUs (AMD EPYC).", "phono3py and FourPhonon, phonon Boltzmann transport with three-phonon scattering and randomly sampled four-phonon processes, after a fit of force constants to given forces (12 atoms, 675 three-phonon q-points): 4.6 min on 16 vCPUs (AMD EPYC).", "Together these used 16 vCPU-hours."]}}